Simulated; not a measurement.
{"formula": "NaCaBeCl5", "space_group": "C2/c", "property": "spin–orbit splittings at the band edges", "method": {"name": "r²SCAN with spin–orbit coupling", "program": "dft", "known_error": "In our tests on 11 semiconductors with no atom heavier than tellurium, r²SCAN's split-off energies were typically 5% under the measured ones (in Carrier and Wei, arXiv:cond-mat/0403409), while its gaps are usually too narrow, and its spin splittings have had only one test against measurement (Sakano et al., arXiv:1205.3005)."}, "notes": ["The bands, and so the gap, were made self-consistent with spin–orbit coupling, with no atom moved.", "The crystal has an inversion, which with time reversal keeps every level twofold, so no band's spins are split.", "The remaining notes are on the crystal's structure and ground state.", "The gap of a halide in r²SCAN+rVV10 is typically 25 to 35% too narrow, by our tests."], "structure": {"cell": {"a": 8.467, "b": 10.822, "c": 9.377, "beta": 113.74}, "sites": [["Na", "4e", 0, 0.3566, 0.25], ["Ca", "4a", 0, 0, 0], ["Be", "4e", 0, 0.6807, 0.25], ["Cl", "4e", 0, 0.1094, 0.25], ["Cl", "8f", 0.1343, 0.2131, 0.6594], ["Cl", "8f", 0.1589, 0.432, 0.9242]], "relaxed_in": "r²SCAN+rVV10", "starting_structure": "a calculated one from the Alexandria database"}, "values": {"r²SCAN_gap_without_the_coupling_eV": 6.15, "r²SCAN_gap_with_the_coupling_eV": 6.15, "valence_top_at": "Γ", "conduction_bottom_at": "Γ", "valence_spin_splitting_meV": 0, "valence_spin_splitting_coefficient_α_eV_Å": 0, "conduction_spin_splitting_meV": 0, "conduction_spin_splitting_coefficient_α_eV_Å": 0}, "ground_state": {"method": "r²SCAN+rVV10", "program": "dft", "energy_above_hull_meV_per_atom": 39, "magnetic_order": "none"}, "notes_on_the_results": {"notes": ["Without the coupling, neither edge is a threefold level that lies clear of the other bands, so no split-off energy is given."]}, "run_times": {"this_property": ["r²SCAN single point (16 atoms, 30 k-points): 18 s on 4 vCPUs (Intel Xeon).", "r²SCAN single point (16 atoms, 96 k-points): 10 s on 16 vCPUs (Intel Xeon).", "r²SCAN single point with band energies (16 atoms, 30 k-points, bands at 72 k-points): 12 s on 16 vCPUs (Intel Xeon).", "r²SCAN single point with band energies (16 atoms, 30 k-points, bands at 5 k-points): 15 s on 4 vCPUs (Intel Xeon).", "r²SCAN+SOC single point with band energies (16 atoms, 30 k-points, with a search for the band edges over many further k-points): 29 s on 16 vCPUs (Intel Xeon).", "Together these used 16 vCPU-minutes."]}}